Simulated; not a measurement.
{"formula": "C8H15ClN4O3", "space_group": "P-1", "property": "effective masses", "method": {"name": "r²SCAN+rVV10 without spin–orbit coupling or phonons, as the bare bands' conductivity masses, averaged over each edge's carriers at 300 K", "program": "The DFT code and BoltzTraP2 26.3.1"}, "notes": ["A carrier's mass is the harmonic mean over directions.", "The distance to the next band is the least at one k-point, among the states within 0.1 eV of the edge.", "A density-of-states mass gives the effective density of states at 300 K, and can lie under the conductivity mass where a band isn't parabolic.", "Values are capped at 50 mₑ. A heavier mass is only rough, and the interpolation's noise can make it far too light.", "Coordinates of k are in the reciprocal axes of the conventional cell.", "The remaining notes are on the crystal's structure and ground state.", "In a crystal of molecules, the gap in r²SCAN+rVV10 was typically 35 to 45% narrower than by G₀W₀ in our tests."], "structure": {"cell": {"a": 6.334, "b": 8.875, "c": 11.027, "alpha": 114.14, "beta": 93.74, "gamma": 100.01}, "sites": [["C", "2i", 0.1387, 0.2047, 0.477], ["C", "2i", 0.2069, 0.3924, 0.555], ["C", "2i", 0.2108, 0.3824, 0.7784], ["C", "2i", 0.2301, 0.4747, 0.7024], ["C", "2i", 0.2731, 0.6517, 0.7731], ["C", "2i", 0.2738, 0.63, 0.9819], ["C", "2i", 0.2729, 0.5438, 0.3061], ["C", "2i", 0.2951, 0.7285, 0.9117], ["H", "2i", -0.0012, 0.1719, 0.4001], ["H", "2i", 0.0924, 0.1409, 0.5399], ["H", "2i", 0.0739, 0.0039, 0.1305], ["H", "2i", 0.1829, 0.2461, 0.7371], ["H", "2i", 0.2005, 0.1564, 0.0214], ["H", "2i", 0.2017, 0.3066, 0.3015], ["H", "2i", 0.2165, 0.3852, 0.9632], ["H", "2i", 0.2692, 0.1527, 0.4256], ["H", "2i", 0.2625, 0.1061, 0.8753], ["H", "2i", 0.2901, 0.7284, 0.7177], ["H", "2i", 0.2894, 0.6776, 0.09], ["H", "2i", 0.3186, 0.0623, 0.1948], ["H", "2i", 0.3272, 0.8649, 0.9664], ["H", "2i", 0.338, 0.7499, 0.4898], ["H", "2i", 0.376, 0.7931, 0.3512], ["O", "2i", 0.159, 0.1561, 0.9338], ["O", "2i", 0.2016, 0.0985, 0.1584], ["O", "2i", 0.2615, 0.4855, 0.1826], ["N", "2i", 0.2315, 0.4333, 0.3657], ["N", "2i", 0.2328, 0.4616, 0.9129], ["N", "2i", 0.2483, 0.4954, 0.4997], ["N", "2i", 0.3185, 0.7096, 0.3889], ["Cl", "2i", 0.4406, 0.0145, 0.7155]], "relaxed_in": "r²SCAN+rVV10", "starting_structure": "a measured one from the Crystallography Open Database"}, "values": {"electron_mass_mₑ": 7.2, "electron_masses_by_direction_mₑ": {"at 8° from c": 3.2, "at 5° from a": 10, "at 2° from the normal to the ac plane": "over 50"}, "electron_density_of_states_mass_mₑ": 8.0, "effective_density_of_conduction_states_at_300_K_per_cm3": 5.7e+20, "conduction_bottom_at": "Γ", "distance_to_the_next_conduction_band_eV": 0.05, "hole_mass_mₑ": 10, "hole_masses_by_direction_mₑ": {"at 17° from c": 4.2, "at 14° from a": 20, "at 5° from the normal to the ac plane": "over 50"}, "hole_density_of_states_mass_mₑ": 8.2, "effective_density_of_valence_states_at_300_K_per_cm3": 5.9e+20, "valence_top_at": "zone-boundary point k = (0.5, −0.5, 0.5)", "distance_to_the_next_valence_band_eV": 0.09}, "ground_state": {"method": "r²SCAN+rVV10", "program": "dft", "energy_above_hull_meV_per_atom": 162, "magnetic_order": "none"}, "notes_on_the_results": {"notes": ["Electrons, whose edge lies at Γ: 3.17 mₑ at 8° from c, 10.3 at 5° from a and 160 at 2° from the normal to the ac plane, with a harmonic mean of 7.16. Their density-of-states mass, with all bands and valleys, is 7.99 mₑ. At the edge's own wavevector, the next band lies 0.42 eV higher. Among the states within 0.1 eV of the edge, that vertical distance falls to about 0.05 eV.", "Holes, whose edge lies at the zone-boundary point k = (0.5, −0.5, 0.5): 4.22 mₑ at 17° from c, 20.5 at 14° from a and 95 at 5° from the normal to the ac plane, with a harmonic mean of 10.1. Their density-of-states mass, with all bands and valleys, is 8.24 mₑ. At the edge's own wavevector, the next band lies 0.26 eV lower. Among the states within 0.1 eV of the edge, that vertical distance falls to about 0.09 eV.", "The remaining notes are on the crystal's structure and ground state.", "Its volume ends 7% smaller than in the measured structure from which it began. The calculation leaves out thermal and zero-point expansion."], "on_the_method": {"known_error": "We have no test on crystals of molecules or on bands as narrow as its electrons' and holes', whose masses depend strongly on the functional, and whose real carriers often hop as small polarons."}}, "run_times": {"this_property": ["r²SCAN+rVV10 single point with band energies, 4 runs (62 atoms, 24 k-points): from 25 s (bands at 61 k-points) to 62 s (bands at 320 k-points) on 16 vCPUs (Intel Xeon), summing to 3.0 min.", "BoltzTraP2, band interpolation and Boltzmann transport (62 atoms, 4 bands, 323 irreducible k-points): 3 s on 4 vCPUs (AMD EPYC).", "Together these used 48 vCPU-minutes."]}}